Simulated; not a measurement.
{"formula": "Ba3Ga2GeSi", "space_group": "Imm2", "property": "electric field gradients and quadrupole couplings", "method": {"name": "r²SCAN", "program": "dft", "known_error": "In our tests on 74 crystals, 83 quadrupole couplings of various elements lay typically 10% from the measured ones, and within 25% four times in five, though small ones can be far off."}, "notes": ["The gradients are for atoms at rest. Vzz is the tensor's principal value of largest size. A coupling is the size of eQVzz/h, for the isotope's tabulated quadrupole moment Q (Stone, IAEA, INDC(NDS)-0833, 2021). A site's number counts its element's sites in the structure's order.", "At Ba1, Ba2, Ba3, Ge and Si, a coarser mesh of k-points may change the gradient by up to a quarter, or by 0.04 × 10²¹ V/m² where it is small."], "caution": "Some of these results are doubtful; see the notes after them.", "structure": {"cell": {"a": 4.298, "b": 5.09, "c": 19.783}, "sites": [["Ba", "2a", 0, 0, 0], ["Ba", "2a", 0, 0, 0.3652], ["Ba", "2b", 0, 0.5, 0.682], ["Ga", "2b", 0, 0.5, 0.1189], ["Ga", "2b", 0, 0.5, 0.2441], ["Ge", "2a", 0, 0, 0.8159], ["Si", "2a", 0, 0, 0.5505]], "relaxed_in": "r²SCAN", "starting_structure": "a calculated one from the Open Quantum Materials Database"}, "values": {"sites": {"Ba1": {"Vzz_1e21_V_per_m2": -2.02, "asymmetry": 0.3, "isotope": "137Ba", "quadrupole_coupling_size_MHz": 11.5, "highest_NQR_line_MHz": 5.83}, "Ba2": {"Vzz_1e21_V_per_m2": -1.83, "asymmetry": 0.05, "isotope": "137Ba", "quadrupole_coupling_size_MHz": 10.4, "highest_NQR_line_MHz": 5.21}, "Ba3": {"Vzz_1e21_V_per_m2": 5.27, "asymmetry": 0.0, "isotope": "137Ba", "quadrupole_coupling_size_MHz": 30.1, "highest_NQR_line_MHz": 15.0}, "Ga1": {"Vzz_1e21_V_per_m2": 2.28, "asymmetry": 0.91, "Vzz_axis": "along b", "isotope": "69Ga", "quadrupole_coupling_size_MHz": 9.42, "highest_NQR_line_MHz": 5.32}, "Ga2": {"Vzz_1e21_V_per_m2": -2.82, "asymmetry": 0.47, "Vzz_axis": "along c (towards a neighbouring Ga)", "isotope": "69Ga", "quadrupole_coupling_size_MHz": 11.6, "highest_NQR_line_MHz": 6.03}, "Ge": {"Vzz_1e21_V_per_m2": 5.15, "asymmetry": 0.95, "isotope": "73Ge", "quadrupole_coupling_size_MHz": 24.4, "highest_NQR_line_MHz": 3.75}, "Si": {"Vzz_1e21_V_per_m2": 2.08, "asymmetry": 0.83}}}, "ground_state": {"method": "r²SCAN", "program": "dft", "energy_above_hull_meV_per_atom": 0, "magnetic_order": "none"}, "notes_on_the_results": {"notes": ["By Löwdin's projections, Ga1's p orbital along the axis of Vzz holds 0.79 electrons, and the two across it 0.73 each on average; Ga2's p orbital along the axis of Vzz holds 0.74 electrons, and the two across it 0.72 each on average. These counts move charge from anions to cations, so they compare only between sites with like neighbours, and to about 0.03 electron. In our tests an imbalance of under 0.2 electron followed the gradient poorly.", "Where the asymmetry is near 1, Vzz's sign and axis say little."]}, "run_times": {"this_property": ["r²SCAN single point with electric field gradients, 2 runs (7 atoms): 20 s (1,125 k-points) and 34 s (2,160 k-points) on 16 vCPUs (AMD EPYC).", "r²SCAN single point (7 atoms, 480 k-points): 47 s on 4 vCPUs (AMD EPYC).", "Together these used 18 vCPU-minutes."]}}